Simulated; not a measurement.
{"fragment": "SiCl3N(CH3)2", "formula": "SiC2H6NCl3", "face": "ScSi(010)", "about": "Part of a network of reactions for the thermal atomic layer deposition of ScSi on itself. The slab was cut from the crystal at rev-vdW-DF2's lattice (a = 3.975, b = 9.870, c = 3.658 Å), and is 7.6 Å thick, with its lowest 50% of atoms held and Sc and Si outermost. In rev-vdW-DF2 it had the lowest surface energy of 26 endings of 9 low-index faces that aren't polar, each in its smallest cell, at chemical potentials midway between those of the film's equilibria with its two neighbouring solids. In rev-vdW-DF2's tests of this slab with Cl, CO and an adatom, a finer k-mesh than the energies' moved an energy of adsorption by up to 0.01 eV (0.6%), a wider cell (where the site was the same) by 0.007 eV (0.3%), and more held layers by 0.02 eV (1.1%), where the percentages are of those energies' mean size. Its low work function can bring the program's warning of density in the vacuum, but 7.5 Å more vacuum moved the energies of HN(CH₃)₂, CH₃ and Br by at most 0.001 eV (0.1% of their binding).", "method": "Plane-wave PAW DFT. rev-vdW-DF2 made the structures and vibrations, from starts that learned potentials proposed, and r²SCAN+rVV10, optB88-vdW and RPBE are single points on those structures. optB88-vdW is close kin to rev-vdW-DF2, so their agreement shows little, and RPBE has no dispersion, so it binds large fragments too weakly. A star marks what is adsorbed. Each fragment is alone in its cell on a clean face, where a film that grows is crowded and rough. Energies are electronic, with no zero-point energy unless they say so. The slab is Sc32Si32, with its lowest 32 atoms held, in a cell of 1.16 nm² by 27.5 Å, with a dipole correction. Its k-mesh is 2×2 shifted for structures and 3×3 for energies, which are extrapolated from a Gaussian smearing of 0.2 eV. Each energy had a search for lower electronic states. rev-vdW-DF2's also tested for a magnet, and the other methods have spin only where it found one. Free molecules and solids were relaxed in rev-vdW-DF2 too, in cells and meshes of their own, and each method has one cutoff for them and the slab. Atoms count as bonded within 1.22 times the sum of their covalent radii plus 0.1 Å, and hollows of different stacking aren't told apart. Wavenumbers are with the slab held still, so by the reduced mass the stretch of a bond to one of its atoms is too low, by up to about half where that atom is much the lighter.", "search": "The learned potential PET-MAD relaxed 112 starts, which were made by bringing the free molecule down onto the face, so a form that lies behind a barrier isn't among them. It then tried 96 changes to the lowest. Another learned potential relaxed 144 more starts. DFT relaxed 5 of the proposed structures.", "known_errors": ["Against 9 binding energies of H, O and small molecules on Ru, Rh and Ir, derived from measurements, the mean absolute error was 0.33 eV (29% of the mean size) in rev-vdW-DF2, 0.49 (43%) in r²SCAN+rVV10, 0.33 (29%) in optB88-vdW and 0.29 (25%) in RPBE. In rev-vdW-DF2, all of them were too strong. RPBE's error is mostly that of NH₃ and two alkanes, which it binds too weakly or not at all. In rev-vdW-DF2, 7 differences between them of over 0.2 eV (0.61 on average) were 25% off, and 100% had the right sign. So rev-vdW-DF2 missed our pass mark (0.2 eV and 25%, with differences under 50% off and 85% right in sign). Trends between faces are barely tested. No measured case had a halogen, a precursor or a large ligand, or was on Mo or a compound.", "A random 75 early fragments were searched again, about three times as hard and from another seed. In rev-vdW-DF2 that found a state over 0.1 eV lower (3% of a mean formation energy) in 6 of them, by at most 0.8 eV. The larger ones among them had had about 50 to 65 starts on PET-MAD, where later ones have 112."], "adsorption_energy_eV": {"reaction": "SiCl3N(CH3)2(g) → SiCl3N(CH3)2*", "rev-vdW-DF2": -0.98, "r²SCAN+rVV10": -1.0, "optB88-vdW": -1.13, "RPBE": 0.24, "range": "1.37 eV, 164% of their mean size (0.15 eV without RPBE)", "signs": "differ, but only by RPBE's"}, "formation_energy_eV": {"reaction": "2 CH4(g) + NH3(g) + SiH4(g) + 3 HCl(g) → SiCl3N(CH3)2* + 6 H2(g)", "rev-vdW-DF2": -2.07, "r²SCAN+rVV10": -2.0, "optB88-vdW": -2.35, "RPBE": 0.05, "range": "2.40 eV, 148% of their mean size (0.35 eV without RPBE)", "signs": "differ, but only by RPBE's"}, "desorption": {"about": "Whole, by detailed balance with an ideal gas, assuming that every collision sticks with no barrier, on 15 sites a nm². It may react sooner. The adsorbate's atoms vibrate harmonically on a rigid slab, with imaginary modes and those under 50 cm⁻¹ raised to that, which understates the entropy of what is loosely bound.", "°C": [200, 300, 400], "rev-vdW-DF2_zero_point_change_on_adsorbing_eV": -0.02, "free_energy_of_adsorption_at_10_Pa_eV": {"rev-vdW-DF2": [0.31, 0.57, 0.83], "r²SCAN+rVV10": [0.3, 0.56, 0.82], "optB88-vdW": [0.16, 0.43, 0.69]}, "log10_rate_constant_per_s": {"rev-vdW-DF2": [7.1, 8.8, 9.9], "r²SCAN+rVV10": [7.0, 8.7, 9.8], "optB88-vdW": [5.5, 7.5, 8.8], "range": [1.6, 1.3, 1.1]}, "unbound_at_this_structure_or_too_weakly_bound_for_a_rate_in": ["RPBE"]}, "in_rev-vdW-DF2": {"bonded": "Cl to 1 Sc (×2)", "bonds_to_the_slab_Å": {"Cl12–Sc(s)": [2.73], "Cl13–Sc(s)": [2.73]}, "own_bonds_Å": {"C1–N5": 1.46, "N5–C6": 1.46, "N5–Si10": 1.7, "Si10–Cl11": 2.07, "Si10–Cl12": 2.11, "Si10–Cl13": 2.12}, "bader_charge_e": -0.35, "bader_charges_e": {"C1": 0.32, "N5": -1.48, "C6": 0.31, "Si10": 2.79, "Cl11": -0.74, "Cl12": -0.79, "Cl13": -0.79}, "work_function_eV": {"clean": 2.93, "with_it": 2.79}, "d_band_centre_of_the_bonded_atoms_when_clean_eV": 1.38, "largest_move_of_a_slab_atom_Å": 0.04, "wavenumbers_cm-1": "22 36 52 57 64 76 80 119 134 152 171 176 208 249 260 285 289 431 506 519 698 974 1049 1073 1099 1152 1270 1372 1406 1421 1435 1466 1471 2789 2797 2909 2912 2976 2987", "poses_and_their_eV_above_it_on_the_structures_mesh": [["Cl to 1 Sc (×2)", 0.0], ["Cl to 1 Sc (×2)", 0.04]], "structure_Å": "C1 0.00 0.00 3.13; H2 0.68 -0.47 2.38; H3 -1.05 -0.23 2.88; H4 0.24 -0.48 4.10; N5 0.24 1.44 3.14; C6 1.65 1.81 3.07; H7 1.77 2.85 2.74; H8 2.16 1.12 2.35; H9 2.18 1.67 4.03; Si10 -0.98 2.55 3.53; Cl11 -1.25 2.80 5.57; Cl12 -0.48 4.46 2.76; Cl13 -2.84 1.90 2.76; Sc(s) -0.52 4.61 0.04; Sc(s) -3.00 1.92 0.04"}, "doubts": ["Some of these results are doubtful; see the notes after them."], "notes_on_the_results": {"doubts": ["In DFT 3 of its 5 starts didn't stay whole, and the lowest of those became SiCl2N(CH3)2* + Cl*, so this minimum may be a high and short-lived one, whose energy is no guide to how strongly the face binds it."]}, "run_times": ["a search for a fragment's poses with the learned potential PET-MAD (77 atoms): 686 s on 16 vCPUs (AMD EPYC).", "relaxations with a learned potential, and not DFT (77 atoms): 39 s on one shared H100.", "rev-vdW-DF2 relaxation of a slab, 6 runs (64 to 77 atoms): 66 to 1,036 s each on 16 vCPUs (AMD EPYC, Intel Xeon).", "rev-vdW-DF2 single point on a slab, with a search for lower electronic states, 3 runs (64 to 77 atoms): 44 to 466 s each on 16 vCPUs (Intel Xeon).", "r²SCAN+rVV10 single point on a slab, with a search for lower electronic states, 2 runs (64 to 77 atoms): 145 to 309 s each on 16 vCPUs (AMD EPYC, Intel Xeon).", "optB88-vdW single point on a slab, with a search for lower electronic states, 2 runs (64 to 77 atoms): 57 to 66 s each on 16 vCPUs (AMD EPYC, Intel Xeon).", "RPBE single point on a slab, with a search for lower electronic states, 2 runs (64 to 77 atoms): 38 to 39 s each on 16 vCPUs (AMD EPYC).", "rev-vdW-DF2 force constants of an adsorbate by finite differences in the DFT code, 3 runs (77 atoms): 391 to 1,278 s each on 16 vCPUs (AMD EPYC, Intel Xeon)."]}